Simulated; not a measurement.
{"series": "O, at the dangling bond that H114 leaves in a stack of HfO₂/SiO₂ on Si(001), and in stacks of the same bonding, by the channel's share of Ge", "what_changes": "the channel's share of Ge", "about": "These values are gathered from the members' own records, and the series may have further members that aren't given here. A pair of members is compared in the methods that have both. The methods disagree on it if two put it in opposite orders, each by more than any stated margin, and it's otherwise too close to tell if one is within that margin. Signs are counted likewise. A percentage is null where the mean size is within the margin. Agreement between methods doesn't show that they're right.", "quantities": [{"quantity": "the binding energy against the free atoms or radicals, in eV, with the Fermi level at mid-gap in the material that each member names", "methods_and_checks": [{"for": ["0%: a dangling bond on Si, backed by two Si and one O, with Si"], "about": "Plane-wave PAW DFT, with waves that fade out about a cutoff of 510 eV and end at 561, the one k-point (¼, ¼, ¼) and 0.01 eV of Gaussian smearing. The meta-GGA r²SCAN and the screened hybrid HSE06 each relaxed all the atoms, at a fixed lattice. The learned potential PET-MAD proposed the forms. Each defect is in its lowest held charge, and a group such as OH is whole unless a note says otherwise. A layer's band edges are calculated apart, in the same functional on a k-mesh, and lined up by the potential at its inner atoms. They are the bulk material's, and lack a thin layer's confinement, though a monolayer's are those of the lone sheet. A crystal's have r²SCAN's shift from spin–orbit coupling, which nothing else has, and a glass's lie in the tails of its bands. Against 10 measured activation energies of H₂'s reaction with dangling bonds and of the H's loss, with zero-point terms, HSE06 was 0.35 eV off on average (16% of their size). That missed our marks, but beat predicting no change between like cases. The others' mean misses were: HISS 0.36 eV (17%), r²SCAN 0.39 eV (18%). At the Si and Ge of a channel, its barriers counted from H₂ in the gas were on average 0.33 eV too low (21%), and its energies to free an H atom 0.48 eV too high (18%). Some of the measured barriers count from H₂ dissolved in the oxide, which could move that first error by 0.1 eV (6%) either way. Those are all in Si, SiGe, SiC or SiO₂, and no other material's, passivant's or step's energy was checked. r²SCAN's anharmonic X–H stretches were on average 2.6% from 12 measured ones, some of them on free surfaces. That failed our check, as it did no better between like cases than predicting no change. Against 10 measured levels of dangling bonds at Si and SiC under SiO₂, HSE06 was 0.58 eV off on average (28% of the gap). That failed our check, as it did no better between like cases than predicting no change. On Si its +1/0 levels were on average 0.31 eV too low (28%), and its 0/−1 levels 0.13 eV too high (12%). On SiC those of a C adatom over a second-layer C, which may not be the measured centre, were 2.01 eV too high (62%). Against 46 measured levels of main-group defects in bulk crystals, placed in the middle of such stacks' channels, HSE06 gave a value for 43, and was 0.13 eV off on average (7% of the gap). That missed our marks, but beat predicting no change between like cases. Against 24 measured levels of transition metals placed likewise, HSE06 was 0.18 eV off on average (13% of the gap). That passed our check. Against 9 measured levels in insulators, which are less surely assigned, HSE06 gave a value for 7, and was 0.54 eV off on average (8% of the insulator's calculated gap), mostly too low. That missed our marks, but beat predicting no change between like cases. Against 36 measured valence offsets at insulators, HSE06 was 0.73 eV off on average (36% of their size), mostly too low. That missed our marks, but beat predicting no change between like cases. HSE06's isotropic hyperfine couplings were a median of 22% from 9 measured ones. That missed our marks, but beat predicting no change between like cases. For HfO₂/SiO₂ on Si(001), the HSE06 barrier for holes from Si into amorphous SiO₂, as a mean over its interfaces, is 0.61 eV (14%) under the median of 4 laboratories' measurements. For HfO₂/SiO₂ on Si(001), the HSE06 barrier for holes from amorphous HfO₂ into amorphous SiO₂, as a mean over its interfaces, is 0.54 eV (53%) under the median of 2 laboratories' measurements. For HfO₂/SiO₂ on Si(001), the HSE06 barrier for electrons from the valence edge of Si into amorphous SiO₂, as a mean over its interfaces, is 0.63 eV (15%) under the median of 2 laboratories' measurements. "}, {"for": ["25%: a dangling bond on Si, backed by two Ge and one O, with Si₀.₇₅Ge₀.₂₅"], "about": "Plane-wave PAW DFT, with waves that fade out about a cutoff of 510 eV and end at 561, the one k-point (¼, ¼, ¼) and 0.01 eV of Gaussian smearing. The meta-GGA r²SCAN and the screened hybrid HSE06 each relaxed all the atoms, at a fixed lattice. The learned potential PET-MAD proposed the forms. Each defect is in its lowest held charge, and a group such as OH is whole unless a note says otherwise. A layer's band edges are calculated apart, in the same functional on a k-mesh, and lined up by the potential at its inner atoms. They are the bulk material's, and lack a thin layer's confinement, though a monolayer's are those of the lone sheet. A crystal's have r²SCAN's shift from spin–orbit coupling, which nothing else has, and a glass's lie in the tails of its bands. Against 10 measured activation energies of H₂'s reaction with dangling bonds and of the H's loss, with zero-point terms, HSE06 was 0.35 eV off on average (16% of their size). That missed our marks, but beat predicting no change between like cases. The others' mean misses were: HISS 0.36 eV (17%), r²SCAN 0.39 eV (18%). At the Si and Ge of a channel, its barriers counted from H₂ in the gas were on average 0.33 eV too low (21%), and its energies to free an H atom 0.48 eV too high (18%). Some of the measured barriers count from H₂ dissolved in the oxide, which could move that first error by 0.1 eV (6%) either way. Those are all in Si, SiGe, SiC or SiO₂, and no other material's, passivant's or step's energy was checked. r²SCAN's anharmonic X–H stretches were on average 2.6% from 12 measured ones, some of them on free surfaces. That failed our check, as it did no better between like cases than predicting no change. Against 10 measured levels of dangling bonds at Si and SiC under SiO₂, HSE06 was 0.58 eV off on average (28% of the gap). That failed our check, as it did no better between like cases than predicting no change. On Si its +1/0 levels were on average 0.31 eV too low (28%), and its 0/−1 levels 0.13 eV too high (12%). On SiC those of a C adatom over a second-layer C, which may not be the measured centre, were 2.01 eV too high (62%). Against 46 measured levels of main-group defects in bulk crystals, placed in the middle of such stacks' channels, HSE06 gave a value for 43, and was 0.13 eV off on average (7% of the gap). That missed our marks, but beat predicting no change between like cases. Against 24 measured levels of transition metals placed likewise, HSE06 was 0.18 eV off on average (13% of the gap). That passed our check. Against 9 measured levels in insulators, which are less surely assigned, HSE06 gave a value for 7, and was 0.54 eV off on average (8% of the insulator's calculated gap), mostly too low. That missed our marks, but beat predicting no change between like cases. Against 36 measured valence offsets at insulators, HSE06 was 0.73 eV off on average (36% of their size), mostly too low. That missed our marks, but beat predicting no change between like cases. HSE06's isotropic hyperfine couplings were a median of 22% from 9 measured ones. That missed our marks, but beat predicting no change between like cases. For HfO₂/SiO₂ on Si₀.₇₅Ge₀.₂₅(001), the HSE06 barrier for holes from amorphous HfO₂ into amorphous SiO₂, as a mean over its interfaces, is 0.54 eV (53%) under the median of 2 laboratories' measurements. "}], "members": [{"member": "0%: a dangling bond on Si, backed by two Si and one O, with Si", "note": "At mid-gap HSE06 has the charge 0 when bare, and −1 with the passivant. The stack was built round an H atom at this site, so a larger passivant may have less room than one that was there as the insulator grew. In HSE06 the passivant isn't only a cap, as it also bonds to other atoms: in charge −1, Si185. Such a charge's energies aren't those of one bond. With the passivant: In HSE06 these atoms have left their sites in the clean stack, by up to 1.5 Å: in charge −1, Si185. The energies and levels of such a charge include that rearrangement.", "HSE06": 6.25, "HISS": 6.1, "r²SCAN": 6.6}, {"member": "25%: a dangling bond on Si, backed by two Ge and one O, with Si₀.₇₅Ge₀.₂₅", "note": "At mid-gap HSE06 has the charge 0 when bare, and −1 with the passivant. The stack was built round an H atom at this site, so a larger passivant may have less room than one that was there as the insulator grew. In HSE06 the passivant isn't only a cap, as it also bonds to other atoms: in charge −1, Si185. Such a charge's energies aren't those of one bond. With the passivant: In HSE06 these atoms have left their sites in the clean stack, by up to 1.5 Å: in charge −1, Si185. The energies and levels of such a charge include that rearrangement.", "HSE06": 6.4, "HISS": 6.26, "r²SCAN": 6.74}], "agreement": {"margin": 0.05, "all methods": {"on_each_member's_sign": {"agree": 2, "disagree": 0}, "on_each_pair's_order": {"agree": 1, "disagree": 0}}, "HISS against HSE06": {"on_each_member's_sign": {"agree": 2, "disagree": 0}, "on_each_pair's_order": {"agree": 1, "disagree": 0}, "mean_difference": -0.145, "mean_absolute_difference_as_percent_of_the_mean_size": 2.3, "mean_absolute_difference_in_changes_between_members_as_percent_of_their_mean_size": 6.7}, "r²SCAN against HSE06": {"on_each_member's_sign": {"agree": 2, "disagree": 0}, "on_each_pair's_order": {"agree": 1, "disagree": 0}, "mean_difference": 0.345, "mean_absolute_difference_as_percent_of_the_mean_size": 5.5, "mean_absolute_difference_in_changes_between_members_as_percent_of_their_mean_size": 6.7}}}, {"quantity": "the energy that passivation takes up, in eV, with atoms exchanged with their elements and the Fermi level at mid-gap in the material that each member names", "methods_and_checks": [{"for": ["0%: a dangling bond on Si, backed by two Si and one O, with Si"], "about": "Plane-wave PAW DFT, with waves that fade out about a cutoff of 510 eV and end at 561, the one k-point (¼, ¼, ¼) and 0.01 eV of Gaussian smearing. The meta-GGA r²SCAN and the screened hybrid HSE06 each relaxed all the atoms, at a fixed lattice. The learned potential PET-MAD proposed the forms. Each defect is in its lowest held charge, and a group such as OH is whole unless a note says otherwise. A layer's band edges are calculated apart, in the same functional on a k-mesh, and lined up by the potential at its inner atoms. They are the bulk material's, and lack a thin layer's confinement, though a monolayer's are those of the lone sheet. A crystal's have r²SCAN's shift from spin–orbit coupling, which nothing else has, and a glass's lie in the tails of its bands. Against 10 measured activation energies of H₂'s reaction with dangling bonds and of the H's loss, with zero-point terms, HSE06 was 0.35 eV off on average (16% of their size). That missed our marks, but beat predicting no change between like cases. The others' mean misses were: HISS 0.36 eV (17%), r²SCAN 0.39 eV (18%). At the Si and Ge of a channel, its barriers counted from H₂ in the gas were on average 0.33 eV too low (21%), and its energies to free an H atom 0.48 eV too high (18%). Some of the measured barriers count from H₂ dissolved in the oxide, which could move that first error by 0.1 eV (6%) either way. Those are all in Si, SiGe, SiC or SiO₂, and no other material's, passivant's or step's energy was checked. r²SCAN's anharmonic X–H stretches were on average 2.6% from 12 measured ones, some of them on free surfaces. That failed our check, as it did no better between like cases than predicting no change. Against 10 measured levels of dangling bonds at Si and SiC under SiO₂, HSE06 was 0.58 eV off on average (28% of the gap). That failed our check, as it did no better between like cases than predicting no change. On Si its +1/0 levels were on average 0.31 eV too low (28%), and its 0/−1 levels 0.13 eV too high (12%). On SiC those of a C adatom over a second-layer C, which may not be the measured centre, were 2.01 eV too high (62%). Against 46 measured levels of main-group defects in bulk crystals, placed in the middle of such stacks' channels, HSE06 gave a value for 43, and was 0.13 eV off on average (7% of the gap). That missed our marks, but beat predicting no change between like cases. Against 24 measured levels of transition metals placed likewise, HSE06 was 0.18 eV off on average (13% of the gap). That passed our check. Against 9 measured levels in insulators, which are less surely assigned, HSE06 gave a value for 7, and was 0.54 eV off on average (8% of the insulator's calculated gap), mostly too low. That missed our marks, but beat predicting no change between like cases. Against 36 measured valence offsets at insulators, HSE06 was 0.73 eV off on average (36% of their size), mostly too low. That missed our marks, but beat predicting no change between like cases. HSE06's isotropic hyperfine couplings were a median of 22% from 9 measured ones. That missed our marks, but beat predicting no change between like cases. For HfO₂/SiO₂ on Si(001), the HSE06 barrier for holes from Si into amorphous SiO₂, as a mean over its interfaces, is 0.61 eV (14%) under the median of 4 laboratories' measurements. For HfO₂/SiO₂ on Si(001), the HSE06 barrier for holes from amorphous HfO₂ into amorphous SiO₂, as a mean over its interfaces, is 0.54 eV (53%) under the median of 2 laboratories' measurements. For HfO₂/SiO₂ on Si(001), the HSE06 barrier for electrons from the valence edge of Si into amorphous SiO₂, as a mean over its interfaces, is 0.63 eV (15%) under the median of 2 laboratories' measurements. "}, {"for": ["25%: a dangling bond on Si, backed by two Ge and one O, with Si₀.₇₅Ge₀.₂₅"], "about": "Plane-wave PAW DFT, with waves that fade out about a cutoff of 510 eV and end at 561, the one k-point (¼, ¼, ¼) and 0.01 eV of Gaussian smearing. The meta-GGA r²SCAN and the screened hybrid HSE06 each relaxed all the atoms, at a fixed lattice. The learned potential PET-MAD proposed the forms. Each defect is in its lowest held charge, and a group such as OH is whole unless a note says otherwise. A layer's band edges are calculated apart, in the same functional on a k-mesh, and lined up by the potential at its inner atoms. They are the bulk material's, and lack a thin layer's confinement, though a monolayer's are those of the lone sheet. A crystal's have r²SCAN's shift from spin–orbit coupling, which nothing else has, and a glass's lie in the tails of its bands. Against 10 measured activation energies of H₂'s reaction with dangling bonds and of the H's loss, with zero-point terms, HSE06 was 0.35 eV off on average (16% of their size). That missed our marks, but beat predicting no change between like cases. The others' mean misses were: HISS 0.36 eV (17%), r²SCAN 0.39 eV (18%). At the Si and Ge of a channel, its barriers counted from H₂ in the gas were on average 0.33 eV too low (21%), and its energies to free an H atom 0.48 eV too high (18%). Some of the measured barriers count from H₂ dissolved in the oxide, which could move that first error by 0.1 eV (6%) either way. Those are all in Si, SiGe, SiC or SiO₂, and no other material's, passivant's or step's energy was checked. r²SCAN's anharmonic X–H stretches were on average 2.6% from 12 measured ones, some of them on free surfaces. That failed our check, as it did no better between like cases than predicting no change. Against 10 measured levels of dangling bonds at Si and SiC under SiO₂, HSE06 was 0.58 eV off on average (28% of the gap). That failed our check, as it did no better between like cases than predicting no change. On Si its +1/0 levels were on average 0.31 eV too low (28%), and its 0/−1 levels 0.13 eV too high (12%). On SiC those of a C adatom over a second-layer C, which may not be the measured centre, were 2.01 eV too high (62%). Against 46 measured levels of main-group defects in bulk crystals, placed in the middle of such stacks' channels, HSE06 gave a value for 43, and was 0.13 eV off on average (7% of the gap). That missed our marks, but beat predicting no change between like cases. Against 24 measured levels of transition metals placed likewise, HSE06 was 0.18 eV off on average (13% of the gap). That passed our check. Against 9 measured levels in insulators, which are less surely assigned, HSE06 gave a value for 7, and was 0.54 eV off on average (8% of the insulator's calculated gap), mostly too low. That missed our marks, but beat predicting no change between like cases. Against 36 measured valence offsets at insulators, HSE06 was 0.73 eV off on average (36% of their size), mostly too low. That missed our marks, but beat predicting no change between like cases. HSE06's isotropic hyperfine couplings were a median of 22% from 9 measured ones. That missed our marks, but beat predicting no change between like cases. For HfO₂/SiO₂ on Si₀.₇₅Ge₀.₂₅(001), the HSE06 barrier for holes from amorphous HfO₂ into amorphous SiO₂, as a mean over its interfaces, is 0.54 eV (53%) under the median of 2 laboratories' measurements. "}], "members": [{"member": "0%: a dangling bond on Si, backed by two Si and one O, with Si", "note": "At mid-gap HSE06 has the charge 0 when bare, and −1 with the passivant. The stack was built round an H atom at this site, so a larger passivant may have less room than one that was there as the insulator grew. In HSE06 the passivant isn't only a cap, as it also bonds to other atoms: in charge −1, Si185. Such a charge's energies aren't those of one bond. With the passivant: In HSE06 these atoms have left their sites in the clean stack, by up to 1.5 Å: in charge −1, Si185. The energies and levels of such a charge include that rearrangement.", "HSE06": -3.53, "HISS": -3.57, "r²SCAN": -3.77}, {"member": "25%: a dangling bond on Si, backed by two Ge and one O, with Si₀.₇₅Ge₀.₂₅", "note": "At mid-gap HSE06 has the charge 0 when bare, and −1 with the passivant. The stack was built round an H atom at this site, so a larger passivant may have less room than one that was there as the insulator grew. In HSE06 the passivant isn't only a cap, as it also bonds to other atoms: in charge −1, Si185. Such a charge's energies aren't those of one bond. With the passivant: In HSE06 these atoms have left their sites in the clean stack, by up to 1.5 Å: in charge −1, Si185. The energies and levels of such a charge include that rearrangement.", "HSE06": -3.68, "HISS": -3.73, "r²SCAN": -3.91}], "agreement": {"margin": 0.05, "all methods": {"on_each_member's_sign": {"agree": 2, "disagree": 0}, "on_each_pair's_order": {"agree": 1, "disagree": 0}}, "HISS against HSE06": {"on_each_member's_sign": {"agree": 2, "disagree": 0}, "on_each_pair's_order": {"agree": 1, "disagree": 0}, "mean_difference": -0.045, "mean_absolute_difference_as_percent_of_the_mean_size": 1.2, "mean_absolute_difference_in_changes_between_members_as_percent_of_their_mean_size": 6.7}, "r²SCAN against HSE06": {"on_each_member's_sign": {"agree": 2, "disagree": 0}, "on_each_pair's_order": {"agree": 1, "disagree": 0}, "mean_difference": -0.235, "mean_absolute_difference_as_percent_of_the_mean_size": 6.5, "mean_absolute_difference_in_changes_between_members_as_percent_of_their_mean_size": 6.7}}}, {"quantity": "the level 0/−1 with the passivant, in eV over the valence edge of the material that each member names", "methods_and_checks": [{"for": ["0%: a dangling bond on Si, backed by two Si and one O, with Si"], "about": "Plane-wave PAW DFT, with waves that fade out about a cutoff of 510 eV and end at 561, the one k-point (¼, ¼, ¼) and 0.01 eV of Gaussian smearing. The meta-GGA r²SCAN and the screened hybrid HSE06 each relaxed all the atoms, at a fixed lattice. The learned potential PET-MAD proposed the forms. Each defect is in its lowest held charge, and a group such as OH is whole unless a note says otherwise. A layer's band edges are calculated apart, in the same functional on a k-mesh, and lined up by the potential at its inner atoms. They are the bulk material's, and lack a thin layer's confinement, though a monolayer's are those of the lone sheet. A crystal's have r²SCAN's shift from spin–orbit coupling, which nothing else has, and a glass's lie in the tails of its bands. Against 10 measured activation energies of H₂'s reaction with dangling bonds and of the H's loss, with zero-point terms, HSE06 was 0.35 eV off on average (16% of their size). That missed our marks, but beat predicting no change between like cases. The others' mean misses were: HISS 0.36 eV (17%), r²SCAN 0.39 eV (18%). At the Si and Ge of a channel, its barriers counted from H₂ in the gas were on average 0.33 eV too low (21%), and its energies to free an H atom 0.48 eV too high (18%). Some of the measured barriers count from H₂ dissolved in the oxide, which could move that first error by 0.1 eV (6%) either way. Those are all in Si, SiGe, SiC or SiO₂, and no other material's, passivant's or step's energy was checked. r²SCAN's anharmonic X–H stretches were on average 2.6% from 12 measured ones, some of them on free surfaces. That failed our check, as it did no better between like cases than predicting no change. Against 10 measured levels of dangling bonds at Si and SiC under SiO₂, HSE06 was 0.58 eV off on average (28% of the gap). That failed our check, as it did no better between like cases than predicting no change. On Si its +1/0 levels were on average 0.31 eV too low (28%), and its 0/−1 levels 0.13 eV too high (12%). On SiC those of a C adatom over a second-layer C, which may not be the measured centre, were 2.01 eV too high (62%). Against 46 measured levels of main-group defects in bulk crystals, placed in the middle of such stacks' channels, HSE06 gave a value for 43, and was 0.13 eV off on average (7% of the gap). That missed our marks, but beat predicting no change between like cases. Against 24 measured levels of transition metals placed likewise, HSE06 was 0.18 eV off on average (13% of the gap). That passed our check. Against 9 measured levels in insulators, which are less surely assigned, HSE06 gave a value for 7, and was 0.54 eV off on average (8% of the insulator's calculated gap), mostly too low. That missed our marks, but beat predicting no change between like cases. Against 36 measured valence offsets at insulators, HSE06 was 0.73 eV off on average (36% of their size), mostly too low. That missed our marks, but beat predicting no change between like cases. HSE06's isotropic hyperfine couplings were a median of 22% from 9 measured ones. That missed our marks, but beat predicting no change between like cases. For HfO₂/SiO₂ on Si(001), the HSE06 barrier for holes from Si into amorphous SiO₂, as a mean over its interfaces, is 0.61 eV (14%) under the median of 4 laboratories' measurements. For HfO₂/SiO₂ on Si(001), the HSE06 barrier for holes from amorphous HfO₂ into amorphous SiO₂, as a mean over its interfaces, is 0.54 eV (53%) under the median of 2 laboratories' measurements. For HfO₂/SiO₂ on Si(001), the HSE06 barrier for electrons from the valence edge of Si into amorphous SiO₂, as a mean over its interfaces, is 0.63 eV (15%) under the median of 2 laboratories' measurements. "}, {"for": ["25%: a dangling bond on Si, backed by two Ge and one O, with Si₀.₇₅Ge₀.₂₅"], "about": "Plane-wave PAW DFT, with waves that fade out about a cutoff of 510 eV and end at 561, the one k-point (¼, ¼, ¼) and 0.01 eV of Gaussian smearing. The meta-GGA r²SCAN and the screened hybrid HSE06 each relaxed all the atoms, at a fixed lattice. The learned potential PET-MAD proposed the forms. Each defect is in its lowest held charge, and a group such as OH is whole unless a note says otherwise. A layer's band edges are calculated apart, in the same functional on a k-mesh, and lined up by the potential at its inner atoms. They are the bulk material's, and lack a thin layer's confinement, though a monolayer's are those of the lone sheet. A crystal's have r²SCAN's shift from spin–orbit coupling, which nothing else has, and a glass's lie in the tails of its bands. Against 10 measured activation energies of H₂'s reaction with dangling bonds and of the H's loss, with zero-point terms, HSE06 was 0.35 eV off on average (16% of their size). That missed our marks, but beat predicting no change between like cases. The others' mean misses were: HISS 0.36 eV (17%), r²SCAN 0.39 eV (18%). At the Si and Ge of a channel, its barriers counted from H₂ in the gas were on average 0.33 eV too low (21%), and its energies to free an H atom 0.48 eV too high (18%). Some of the measured barriers count from H₂ dissolved in the oxide, which could move that first error by 0.1 eV (6%) either way. Those are all in Si, SiGe, SiC or SiO₂, and no other material's, passivant's or step's energy was checked. r²SCAN's anharmonic X–H stretches were on average 2.6% from 12 measured ones, some of them on free surfaces. That failed our check, as it did no better between like cases than predicting no change. Against 10 measured levels of dangling bonds at Si and SiC under SiO₂, HSE06 was 0.58 eV off on average (28% of the gap). That failed our check, as it did no better between like cases than predicting no change. On Si its +1/0 levels were on average 0.31 eV too low (28%), and its 0/−1 levels 0.13 eV too high (12%). On SiC those of a C adatom over a second-layer C, which may not be the measured centre, were 2.01 eV too high (62%). Against 46 measured levels of main-group defects in bulk crystals, placed in the middle of such stacks' channels, HSE06 gave a value for 43, and was 0.13 eV off on average (7% of the gap). That missed our marks, but beat predicting no change between like cases. Against 24 measured levels of transition metals placed likewise, HSE06 was 0.18 eV off on average (13% of the gap). That passed our check. Against 9 measured levels in insulators, which are less surely assigned, HSE06 gave a value for 7, and was 0.54 eV off on average (8% of the insulator's calculated gap), mostly too low. That missed our marks, but beat predicting no change between like cases. Against 36 measured valence offsets at insulators, HSE06 was 0.73 eV off on average (36% of their size), mostly too low. That missed our marks, but beat predicting no change between like cases. HSE06's isotropic hyperfine couplings were a median of 22% from 9 measured ones. That missed our marks, but beat predicting no change between like cases. For HfO₂/SiO₂ on Si₀.₇₅Ge₀.₂₅(001), the HSE06 barrier for holes from amorphous HfO₂ into amorphous SiO₂, as a mean over its interfaces, is 0.54 eV (53%) under the median of 2 laboratories' measurements. "}], "members": [{"member": "0%: a dangling bond on Si, backed by two Si and one O, with Si", "note": "The stack was built round an H atom at this site, so a larger passivant may have less room than one that was there as the insulator grew. In HSE06 the passivant isn't only a cap, as it also bonds to other atoms: in charge −1, Si185. Such a charge's energies aren't those of one bond. With the passivant: In HSE06 these atoms have left their sites in the clean stack, by up to 1.5 Å: in charge −1, Si185. The energies and levels of such a charge include that rearrangement.", "HSE06": -0.29, "HISS": -0.22, "TASK": -0.27, "r²SCAN": -0.34}, {"member": "25%: a dangling bond on Si, backed by two Ge and one O, with Si₀.₇₅Ge₀.₂₅", "note": "In HSE06 these two charges are never the lowest together. The stack was built round an H atom at this site, so a larger passivant may have less room than one that was there as the insulator grew. In HSE06 the passivant isn't only a cap, as it also bonds to other atoms: in charge −1, Si185. Such a charge's energies aren't those of one bond. With the passivant: In HSE06 these atoms have left their sites in the clean stack, by up to 1.5 Å: in charge −1, Si185. The energies and levels of such a charge include that rearrangement.", "HSE06": -0.27, "HISS": -0.22, "TASK": -0.19, "r²SCAN": -0.32}], "agreement": {"margin": 0.05, "HISS against HSE06": {"on_each_member's_sign": {"agree": 2, "disagree": 0}, "on_each_pair's_order": {"agree": 0, "disagree": 0, "too_close_to_tell": 1}, "mean_difference": 0.06, "mean_absolute_difference_as_percent_of_the_mean_size": 21.4, "mean_absolute_difference_in_changes_between_members_as_percent_of_their_mean_size": null}, "TASK against HSE06": {"on_each_member's_sign": {"agree": 2, "disagree": 0}, "on_each_pair's_order": {"agree": 0, "disagree": 0, "too_close_to_tell": 1}, "mean_difference": 0.05, "mean_absolute_difference_as_percent_of_the_mean_size": 17.9, "mean_absolute_difference_in_changes_between_members_as_percent_of_their_mean_size": null}, "r²SCAN against HSE06": {"on_each_member's_sign": {"agree": 2, "disagree": 0}, "on_each_pair's_order": {"agree": 0, "disagree": 0, "too_close_to_tell": 1}, "mean_difference": -0.05, "mean_absolute_difference_as_percent_of_the_mean_size": 17.9, "mean_absolute_difference_in_changes_between_members_as_percent_of_their_mean_size": null}}}]}